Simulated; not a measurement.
{"formula": "Fe5Si3", "space_group": "P6_3/mcm", "property": "dilute substitutional solute", "of": {"solute": "Cu"}, "method": {"name": "r²SCAN supercell, relaxed in a fixed cell and corrected for its strain", "program": "dft", "known_error": "In pure non-magnetic metals, plain r²SCAN missed 22 measured heats of solution by 0.13 eV on average and up to 0.5, 32 changes of volume by 0.6 Å³ and up to 3.8, with transition metals' the worst, and 18 bindings with a vacancy by 0.07 eV and up to 0.2, and all three heats at saturation were 0.3 to 0.7 eV too high; no compound was checked; no magnet was checked in this functional."}, "notes": ["One atom of Cu took the place of one of Fe or Si in an antiferromagnetic supercell of 64 atoms that repeats every 8.2 Å, and the atoms were relaxed in the fixed cell. Each of five unlike sites was calculated.", "An element's sites are numbered in the order in which the structure lists them.", "The remaining notes are on the crystal's structure and ground state.", "r²SCAN puts the magnetic metals Cr, Fe and Co too low in energy beside many of their compounds, so one that has been made can seem unstable, most of all where that element is among its competing phases.", "r²SCAN can give a metal moments that are too large, or that the real one lacks, and can choose the wrong order."], "caution": "The crystal's structure or ground state is in some doubt; see the notes after the results.", "structure": {"cell": {"a": 6.72, "c": 4.671}, "sites": [["Fe", "4d", "1/3", "2/3", 0], ["Fe", "6g", 0.2343, 0, 0.25], ["Si", "6g", 0.6011, 0, 0.25]], "relaxed_in": "r²SCAN", "starting_structure": "a measured one from the Crystallography Open Database"}, "values": {"replaces": "Fe", "site": ["Fe", "6g", 0.2343, 0, 0.25], "heat_of_solution_from_its_element_eV": 0.14, "chemical_potential_of_the_replaced_atom_for_that_heat_from_its_element_eV": -0.16, "heat_of_solution_at_saturation_eV": 0.14, "change_of_volume_Å3_per_solute_atom": 0.4}, "ground_state": {"method": "r²SCAN", "program": "dft", "energy_above_hull_meV_per_atom": 6, "magnetic_order": "antiferromagnetic"}, "notes_on_the_results": {"notes": ["Its heat of solution on Fe2 is 0.14 eV, counted from fcc Cu (space group Fm-3m). That is for the growth of the host that favours the solute most, with a chemical potential, counted from the element at 0 K, of −0.16 eV for Fe, in equilibrium with solid Fe₃Si from our own calculations and solid FeSi from the Materials Project. The heat would be 0.35 eV on Fe2, 0.72 eV on Fe1, 1.16 eV on Si and 1.23 eV on Si, in the growth that favours each. None of the compounds of Cu that were calculated would form first in that growth, so the heat at saturation is the same. The higher the heat at saturation, the less dissolves.", "With the Cu on Fe2, relaxing moves the nearest atoms: 5 Si by 0.04 Å outwards on average. The Cu ends 0.03 Å off the site, and as nearest neighbours has 5 Si at 2.33 to 2.62 Å and 2 Fe at 2.76 Å. By the cell's stress and the host's bulk modulus, each atom of Cu would swell the crystal by 0.4 Å³, or 3% of a mean atom's volume. The Cu itself has next to no moment. The cell has a net moment of 1.95 μB.", "On Fe2 the Cu would change the volume by −0.9 Å³, has next to no moment, and has 5 Si at 2.36 to 2.62 Å and 6 Fe at 2.66 to 2.82 Å. On Fe1 it would change the volume by +0.3 Å³, has next to no moment, and has 4 Fe at 2.35 to 2.80 Å and 6 Si at 2.41 Å. On Si it would change the volume by +4.1 Å³, has a moment of 0.13 μB, and has 9 Fe at 2.40 to 2.62 Å and 2 Si at 2.56 Å.", "With the Cu on Si, a check fails. The crystal itself has a lower form, into which the defect lets it relax. With the atom put back, the supercell of 64 atoms relaxes to 3 meV per atom under the crystal, or 0.22 eV in all. There Fe has moved furthest, by 0.19 Å, and to within 0.1 Å the space group is Pmn2_1. In a metal, so small a gain may come from the sampling of k-points. That bears only on a much dearer site's figure.", "No site between the atoms was calculated. Each cell was relaxed again after the Cu had been pushed 0.3 Å off its place, so that no symmetry could hold it. That lowered the cell's energy by 0.13 eV for the lone Cu on Si, and the results above are for that form. That relaxation also gained 0.06 eV for the lone Cu on Fe2, but a later run or check failed there, so the results above leave that out. A lower form may still have been missed. Zero-point motion and the entropy of vibrations are left out.", "The remaining notes are on the crystal's structure and ground state.", "In its magnetic order, a distortion strains the crystal by up to 1.2% and shifts atoms by up to 0.09 Å, which is averaged out in the structure that is given."]}, "run_times": {"this_property": ["Choice of a supercell: 1 s on 16 vCPUs (AMD EPYC).", "r²SCAN single point, 31 runs (spin-polarised): from 43 s (64 atoms, 24 k-points) to 14 min (64 atoms, 245 k-points) on 16 vCPUs (AMD EPYC), summing to 2.2 h.", "r²SCAN relaxation in a fixed cell, 17 runs (64 atoms, 24 k-points, spin-polarised): from 99 s (6 steps) to 8.0 min (15 steps) on 16 vCPUs (AMD EPYC), summing to 65 min.", "Together these used 53 vCPU-hours.", "Its runs, timed or not, include those on the perfect crystal, but not any shared ones behind its elements' energies and its competing phases."]}}